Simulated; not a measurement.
{"formula": "InAlTe2", "space_group": "I4/mcm", "property": "effective masses", "method": {"name": "r²SCAN+rVV10 without spin–orbit coupling or phonons, as the bare bands' conductivity masses, averaged over each edge's carriers at 300 K", "program": "The DFT code and BoltzTraP2 26.3.1", "known_error": "Our tests don't cover masses that fail their checks, or that are from a gap under 0.1 eV."}, "caution": "Some of these results are doubtful; see the notes after them.", "structure": {"cell": {"a": 8.495, "c": 6.717}, "sites": [["In", "4a", 0, 0, 0.25], ["Al", "4b", 0, 0.5, 0.25], ["Te", "8h", 0.1695, 0.6695, 0]], "relaxed_in": "r²SCAN+rVV10", "starting_structure": "a calculated one, made by putting other elements into a structure from the Materials Project or the Crystallography Open Database and relaxing it with the learned potential PET-OMat"}, "values": {"electron_mass_mₑ": null, "hole_mass_mₑ": null}, "ground_state": {"method": "r²SCAN+rVV10", "program": "dft", "energy_above_hull_meV_per_atom": 0, "magnetic_order": "none"}, "notes_on_the_results": {"notes": ["Carrier masses, by BoltzTraP2 on the DFT code's bands in r²SCAN+rVV10 without spin–orbit coupling, whose gap is 0.05 eV. They are averaged over the carriers in all of a band edge's valleys at 300 K, with one relaxation time. Below, k is in the reciprocal axes of the conventional cell. The figures in these notes are only a guide, and aren't given as values.", "Electrons, whose edge lies at the zone-boundary point k = (1, 0, 0): 0.38 mₑ in the ab plane and 0.45 along c, with a harmonic mean of 0.40. Their density-of-states mass, with all bands and valleys, is 0.40 mₑ. At the edge's own wavevector, the next band lies 2.29 eV higher. Among the states within 0.1 eV of the edge, that vertical distance falls to about 1.84 eV.", "Holes, whose edge lies at a point near k = (0, 0, 0.67): 0.23 mₑ in the ab plane and 1.86 along c, with a harmonic mean of 0.33. Their density-of-states mass, with all bands and valleys, is 0.71 mₑ. At the edge's own wavevector, the next band lies 1.13 eV lower. Among the states within 0.1 eV of the edge, that vertical distance falls to about 0.92 eV.", "With a gap under 0.1 eV the masses are unsure, since a slight error in the levels could close it, or change a light mass greatly.", "The remaining notes are on the crystal's structure and ground state.", "In r²SCAN+rVV10, a gap as narrow as this crystal's is often half the real one, or less."]}, "run_times": {"this_property": ["r²SCAN+rVV10 single point with band energies, 2 runs (8 atoms, 192 k-points): 9 s (bands at 1 k-point) and 15 s (bands at 30 k-points) on 4 vCPUs (AMD EPYC).", "r²SCAN+rVV10 single point with band energies, 5 runs (8 atoms, 192 k-points): from 9 s (bands at 78 k-points) to 21 s (bands at 320 k-points) on 16 vCPUs (AMD EPYC), summing to 67 s.", "BoltzTraP2, band interpolation and Boltzmann transport (8 atoms, 2 bands, 420 irreducible k-points): 10 s on 4 vCPUs (AMD EPYC).", "Together these used 20 vCPU-minutes."]}}